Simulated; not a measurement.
{"formula": "Cs2GeO2S", "space_group": "C2/m", "property": "electric field gradients and quadrupole couplings", "method": {"name": "r²SCAN+rVV10", "program": "dft", "known_error": "In our tests on 74 crystals, 83 quadrupole couplings of various elements lay typically 10% from the measured ones, and within 25% four times in five, though small ones can be far off."}, "notes": ["The gradients are for atoms at rest. Vzz is the tensor's principal value of largest size. A coupling is the size of eQVzz/h, for the isotope's tabulated quadrupole moment Q (Stone, IAEA, INDC(NDS)-0833, 2021). A site's number counts its element's sites in the structure's order.", "The remaining notes are on the crystal's structure and ground state.", "The gap in r²SCAN+rVV10 is typically 20 to 30% too narrow, by our tests."], "caution": "Some of these results are doubtful; see the notes after them.", "structure": {"cell": {"a": 13.242, "b": 6.828, "c": 8.967, "beta": 127.92}, "sites": [["Cs", "4i", 0.0864, 0, 0.3104], ["Cs", "4i", 0.3524, 0, 0.2481], ["Ge", "4i", 0.3887, 0, 0.8241], ["O", "4g", 0, 0.3142, 0], ["O", "4i", 0.3831, 0, 0.6281], ["S", "4i", 0.2065, 0, 0.7728]], "relaxed_in": "r²SCAN+rVV10", "starting_structure": "a calculated one from the Open Quantum Materials Database"}, "values": {"sites": {"Cs1": {"Vzz_1e21_V_per_m2": 8.55, "asymmetry": 0.97, "isotope": "133Cs", "quadrupole_coupling_size_MHz": 0.709, "highest_NQR_line_MHz": 0.137}, "Cs2": {"Vzz_1e21_V_per_m2": 5.59, "asymmetry": 0.06, "isotope": "133Cs", "quadrupole_coupling_size_MHz": 0.463, "highest_NQR_line_MHz": 0.099}, "Ge": {"Vzz_1e21_V_per_m2": 11.7, "asymmetry": 0.82, "isotope": "73Ge", "quadrupole_coupling_size_MHz": 55.5, "highest_NQR_line_MHz": 8.73}, "O1": {"Vzz_1e21_V_per_m2": 8.49, "asymmetry": 0.98, "isotope": "17O", "quadrupole_coupling_size_MHz": 5.26, "highest_NQR_line_MHz": 1.4}, "O2": {"Vzz_1e21_V_per_m2": 9.92, "asymmetry": 0.36, "Vzz_axis": "along c (towards a neighbouring Ge)", "isotope": "17O", "quadrupole_coupling_size_MHz": 6.14, "highest_NQR_line_MHz": 1.8}, "S": {"Vzz_1e21_V_per_m2": 15.5, "asymmetry": 0.2, "isotope": "33S", "quadrupole_coupling_size_MHz": 26.0, "highest_NQR_line_MHz": 13.1}}}, "ground_state": {"method": "r²SCAN+rVV10", "program": "dft", "energy_above_hull_meV_per_atom": 32, "magnetic_order": "none"}, "notes_on_the_results": {"notes": ["By Löwdin's projections, O1's p orbital along the axis of Vzz holds 1.52 electrons, and the two across it 1.74 each on average; O2's p orbital along the axis of Vzz holds 1.50 electrons, and the two across it 1.74 each on average. These counts move charge from anions to cations, so they compare only between sites with like neighbours, and to about 0.03 electron. In our tests such counts followed large changes of a gradient, but not always those of about 10%.", "Where the asymmetry is near 1, Vzz's sign and axis say little."]}, "run_times": {"this_property": ["r²SCAN+rVV10 single point with electric field gradients (12 atoms, 135 k-points): 6 s on 16 vCPUs (AMD EPYC).", "r²SCAN+rVV10 single point (12 atoms, 135 k-points): 13 s on 16 vCPUs (Intel Xeon).", "Together these used 5.1 vCPU-minutes."]}}